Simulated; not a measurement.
{"fragment": "Co(tmeda)Cl", "formula": "CoC6H16N2Cl", "abbreviations": {"tmeda": "tetramethylethylenediamine, C6H16N2"}, "face": "CoAl(110)", "about": "Part of a network of reactions for the thermal atomic layer deposition of CoAl on itself. The slab was cut from the crystal at rev-vdW-DF2's lattice (a = 2.839 Å), and is 6.2 Å thick, with its lowest 50% of atoms held and Al and Co outermost. It's the face that NiAl and RhAl have lowest in rev-vdW-DF2, and its surface energy is 5% above that of CoAl's own lowest, (210), at the middle of the film's range of chemical potentials. In rev-vdW-DF2's tests of this slab with Cl, CO and an adatom, a finer k-mesh than the energies' moved an energy of adsorption by up to 0.02 eV (0.8%), a wider cell (where the site was the same) by 0.006 eV (0.3%), and more held layers by 0.04 eV (1.9%), where the percentages are of those energies' mean size. The clean slab has no moment in rev-vdW-DF2, but r²SCAN+rVV10 has a magnetic state that is 41 meV an atom lower, which isn't used.", "method": "Plane-wave PAW DFT. rev-vdW-DF2 made the structures and vibrations, from starts that learned potentials proposed, and r²SCAN+rVV10, optB88-vdW and RPBE are single points on those structures. optB88-vdW is close kin to rev-vdW-DF2, so their agreement shows little, and RPBE has no dispersion, so it binds large fragments too weakly. A star marks what is adsorbed. Each fragment is alone in its cell on a clean face, where a film that grows is crowded and rough. Energies are electronic, with no zero-point energy unless they say so. The slab is Al56Co56, with its lowest 56 atoms held, in a cell of 1.60 nm² by 25 Å, with a dipole correction. Its k-mesh is 2×2 shifted for structures and 2×2 shifted for energies, which are extrapolated from a Gaussian smearing of 0.2 eV. Each energy had a search for lower electronic states. rev-vdW-DF2's also tested for a magnet, and the other methods have spin only where it found one. Free molecules and solids were relaxed in rev-vdW-DF2 too, in cells and meshes of their own, and each method has one cutoff for them and the slab. Atoms count as bonded within 1.22 times the sum of their covalent radii plus 0.1 Å, and hollows of different stacking aren't told apart. Wavenumbers are with the slab held still, so by the reduced mass the stretch of a bond to one of its atoms is too low, by up to about half where that atom is much the lighter.", "search": "The learned potential PET-MAD relaxed 112 starts, which were made by docking it at random sites. It then tried 96 changes to the lowest. Another learned potential relaxed 144 more starts. DFT relaxed 4 of the proposed structures.", "known_errors": ["Against 9 binding energies of H, O and small molecules on Ru, Rh and Ir, derived from measurements, the mean absolute error was 0.33 eV (29% of the mean size) in rev-vdW-DF2, 0.49 (43%) in r²SCAN+rVV10, 0.33 (29%) in optB88-vdW and 0.29 (25%) in RPBE. In rev-vdW-DF2, all of them were too strong. RPBE's error is mostly that of NH₃ and two alkanes, which it binds too weakly or not at all. In rev-vdW-DF2, 7 differences between them of over 0.2 eV (0.61 on average) were 25% off, and 100% had the right sign. So rev-vdW-DF2 missed our pass mark (0.2 eV and 25%, with differences under 50% off and 85% right in sign). Trends between faces are barely tested. No measured case had a halogen, a precursor or a large ligand, or was on Mo or a compound.", "In all 26 whole reactions that were checked against tabulated enthalpies (of metal halides, carbonyls and RuO₄), all four methods put the way from the gaseous precursor to the film too far uphill, by a mean 1.6 to 1.9 eV a molecule (47% to 57% of the mean size). Their spread doesn't show this error, and how it's shared among the steps is unknown.", "A random 75 early fragments were searched again, about three times as hard and from another seed. In rev-vdW-DF2 that found a state over 0.1 eV lower (3% of a mean formation energy) in 6 of them, by at most 0.8 eV. The larger ones among them had had about 50 to 65 starts on PET-MAD, where later ones have 112."], "first_starts_that_became_something_else_on_PET-MAD": {"Co(tmeda)* + Cl*": 30}, "formation_energy_eV": {"reaction": "Co(solid) + 6 CH4(g) + 2 NH3(g) + HCl(g) → Co(tmeda)Cl* + 7.5 H2(g)", "rev-vdW-DF2": 3.68, "optB88-vdW": 3.41, "RPBE": 6.69, "range": "3.28 eV, 71% of their mean size (0.27 eV without RPBE)", "signs": "agree"}, "in_rev-vdW-DF2": {"bonded": "Co to 2 Al and 1 Co; Cl to 1 Co", "bonds_to_the_slab_Å": {"Co1–Al(s)": [2.41, 2.43], "Co1–Co(s)": [2.47], "Cl26–Co(s)": [2.3]}, "own_bonds_Å": {"Co1–N6": 2.2, "C2–N6": 1.48, "N6–C7": 1.48, "N6–C11": 1.49, "C11–C14": 1.51, "Co1–N17": 2.17, "C14–N17": 1.48, "N17–C18": 1.48, "N17–C22": 1.48, "Co1–Cl26": 2.31}, "bader_charge_e": -0.54, "bader_charges_e": {"Co1": -0.04, "C2": 0.29, "N6": -0.94, "C7": 0.29, "C11": 0.3, "C14": 0.31, "N17": -0.94, "C18": 0.29, "C22": 0.29, "Cl26": -0.6}, "work_function_eV": {"clean": 5.01, "with_it": 3.71}, "d_band_centre_of_the_bonded_atoms_when_clean_eV": -0.72, "moment_of_the_cell_μB": 2.08, "largest_move_of_a_slab_atom_Å": 0.14, "wavenumbers_cm-1": "44 52 62 83 96 102 127 132 170 180 194 204 214 229 238 247 263 286 307 313 366 405 432 441 459 473 584 758 783 921 934 980 987 998 1025 1052 1075 1078 1105 1139 1161 1191 1217 1219 1261 1271 1335 1368 1384 1386 1409 1411 1414 1419 1420 1425 1435 1437 1439 1444 1448 1457 2869 2876 2880 2891 2893 2914 2928 2963 2967 2979 2983 3005 3022 3037 3039 3045", "structure_Å": "Co1 0.00 0.00 1.83; C2 -1.73 -1.58 3.68; H3 -2.51 -1.71 4.46; H4 -0.78 -2.00 4.03; H5 -2.04 -2.12 2.77; N6 -1.58 -0.14 3.36; C7 -2.92 0.41 3.05; H8 -3.37 -0.15 2.22; H9 -2.83 1.46 2.76; H10 -3.58 0.32 3.93; C11 -1.06 0.59 4.56; H12 -1.48 0.15 5.48; H13 -1.42 1.62 4.50; C14 0.45 0.56 4.60; H15 0.82 -0.47 4.67; H16 0.81 1.12 5.49; N17 1.01 1.15 3.36; C18 0.74 2.61 3.30; H19 -0.32 2.81 3.16; H20 1.27 3.03 2.44; H21 1.10 3.10 4.22; C22 2.48 0.95 3.38; H23 2.92 1.33 2.44; H24 2.71 -0.12 3.46; H25 2.93 1.49 4.23; Cl26 1.21 -1.94 2.15; Al(s) 0.94 1.18 -0.05; Al(s) -1.45 -0.51 -0.06; Co(s) 0.91 -1.32 -0.05"}, "doubts": ["Some of these results are doubtful; see the notes after them."], "notes_on_the_results": {"doubts": ["It has a moment, but r²SCAN+rVV10 would make the whole slab a magnet. So that method ran without spin, and its energy includes rev-vdW-DF2's change with spin, of -0.22 eV.", "The solid metal has r²SCAN+rVV10's own change with spin, which is larger than rev-vdW-DF2's. So no energy against it is given in that method where the surface takes rev-vdW-DF2's.", "In DFT 3 of its 4 starts didn't stay whole, and the lowest of those became Co(tmeda)* + Cl*, so this minimum may be a high and short-lived one, whose energy is no guide to how strongly the face binds it."]}, "run_times": ["a search for a fragment's poses with the learned potential PET-MAD (138 atoms): 2,057 s on 16 vCPUs (Intel Xeon).", "relaxations with a learned potential, and not DFT (138 atoms): 44 s on one shared H100.", "rev-vdW-DF2 relaxation of a slab, 5 runs (112 to 138 atoms): 90 to 2,520 s each on 16 vCPUs (AMD EPYC, Intel Xeon).", "rev-vdW-DF2 single point on a slab, with a search for lower electronic states, 4 runs (112 to 138 atoms): 39 to 1,144 s each on 16 vCPUs (AMD EPYC, Intel Xeon).", "r²SCAN+rVV10 single point on a slab, with a search for lower electronic states, 2 runs (112 to 138 atoms): 229 to 319 s each on 16 vCPUs (AMD EPYC, Intel Xeon).", "optB88-vdW single point on a slab, with a search for lower electronic states, 2 runs (112 to 138 atoms): 59 to 971 s each on 16 vCPUs (AMD EPYC).", "RPBE single point on a slab, with a search for lower electronic states, 2 runs (112 to 138 atoms): 37 to 1,090 s each on 16 vCPUs (AMD EPYC).", "rev-vdW-DF2 force constants of an adsorbate by finite differences in the DFT code, 5 runs (138 atoms): 1,342 to 3,957 s each on 16 vCPUs (AMD EPYC, Intel Xeon)."]}